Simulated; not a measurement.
{"formula": "InGa2As3", "space_group": "Cc", "property": "effective masses", "method": {"name": "r²SCAN+rVV10 without spin–orbit coupling or phonons, as the bare bands' conductivity masses, averaged over each edge's carriers at 300 K", "program": "The DFT code and BoltzTraP2 26.3.1", "known_error": "In our tests against HSE06 with spin–orbit coupling, r²SCAN's mean masses were 8% off for the electrons of 12 semiconductors and 13% off for the holes of nine, which were mostly too light."}, "notes": ["A carrier's mass is the harmonic mean over directions.", "The distance to the next band is the least at one k-point, among the states within 0.1 eV of the edge.", "Spin–orbit coupling on its heavy atoms can change the masses markedly."], "caution": "The crystal's structure or ground state is in some doubt; see the notes after the results.", "structure": {"cell": {"a": 7.085, "b": 12.295, "c": 7.073, "beta": 109.27}, "sites": [["In", "4a", 0, 0.086, 0], ["Ga", "4a", 0.0003, 0.417, -0.0001], ["Ga", "4a", 0.4992, 0.246, -0.0006], ["As", "4a", 0.364, 0.4071, 0.1102], ["As", "4a", 0.3675, 0.2399, 0.6302], ["As", "4a", 0.3918, 0.0817, 0.1321]], "relaxed_in": "r²SCAN+rVV10", "starting_structure": "a calculated one from the Alexandria database"}, "values": {"electron_mass_mₑ": 0.046, "electron_masses_by_direction_mₑ": {"at 33° from the normal to the ab plane": 0.045, "at 33° from a": 0.046, "along b": 0.046}, "electron_density_of_states_mass_mₑ": 0.042, "effective_density_of_conduction_states_at_300_K_per_cm3": 2.1e+17, "conduction_bottom_at": "Γ", "distance_to_the_next_conduction_band_eV": 0.56, "hole_mass_mₑ": 0.4, "hole_masses_by_direction_mₑ": {"at 7° from the normal to the ab plane": 0.3, "at 7° from a": 0.43, "along b": 0.54}, "hole_density_of_states_mass_mₑ": 0.97, "effective_density_of_valence_states_at_300_K_per_cm3": 2.4e+19, "valence_top_at": "Γ", "distance_to_the_next_valence_band_eV": 0.0}, "ground_state": {"method": "r²SCAN+rVV10", "program": "dft", "energy_above_hull_meV_per_atom": 11, "magnetic_order": "none"}, "notes_on_the_results": {"notes": ["The remaining notes are on the crystal's structure and ground state.", "At its size, the gap in r²SCAN+rVV10 is typically 20 to 40% too narrow, by our tests, and can be under half the real one."]}, "run_times": {"this_property": ["r²SCAN+rVV10 single point with band energies, 6 runs (12 atoms, 100 k-points): from 14 s (bands at 64 k-points) to 35 s (bands at 261 k-points) on 16 vCPUs, summing to 2.7 min.", "BoltzTraP2, band interpolation and Boltzmann transport (12 atoms, 4 bands, 705 irreducible k-points): 28 s on 4 vCPUs (AMD EPYC).", "Together these used 45 vCPU-minutes."]}}